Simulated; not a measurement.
{"formula": "Lu(BH4)3", "space_group": "Fm-3c", "property": "band gap", "method": {"name": "HSE06, without phonons or spin–orbit coupling, but for the values that name the coupling", "program": "dft"}, "structure": {"cell": {"a": 10.759}, "sites": [["Lu", "8b", 0, 0, 0], ["B", "24c", 0.25, 0, 0], ["H", "96i", 0, 0.0946, 0.1874]], "relaxed_in": "r²SCAN", "starting_structure": "a calculated one from the Materials Project"}, "values": {"band_gap_eV": 6.03, "gap_type": "direct", "valence_top_at": "Γ", "conduction_bottom_at": "Γ", "least_direct_gap_eV": 6.03, "band_gap_with_spin_orbit_eV": 5.95}, "ground_state": {"method": "r²SCAN", "program": "dft", "energy_above_hull_meV_per_atom": 0, "band_gap_eV": 5.14, "magnetic_order": "none"}, "notes_on_the_results": {"notes": ["The gap with spin–orbit coupling is HSE06's, less the 0.08 eV that the coupling takes from the gap in r²SCAN on this structure."], "on_the_method": {"known_error": "In our tests on 19 crystals other than halides to which it gave over 6 eV, HSE06 missed the measured gap, mostly an edge of absorption, by 0.65 eV on average, and was usually too narrow."}}, "run_times": {"this_property": ["HSE06 single point with band energies (32 atoms, 16 k-points, bands at 2 k-points): 12 s on 16 vCPUs (AMD EPYC).", "r²SCAN+SOC single point with band energies (32 atoms, 3×3×3 k-mesh, with a search for the band edges over many further k-points): 7 s on 16 vCPUs (AMD EPYC).", "Together these used 5.1 vCPU-minutes.", "Of these, the runs added for a study of the band edges with spin–orbit coupling (methods run: r²SCAN+SOC) used 1.9 vCPU-minutes.", "A calculation may also rest on runs that weren't added for it."]}}